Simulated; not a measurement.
{"formula": "Ag2CO3", "space_group": "C2/c", "property": "lattice thermal conductivity", "of": {"temperature_K": 300}, "method": {"name": "harmonic phonons by finite displacements in r²SCAN", "program": "Our DFT code for the forces and phonopy 4.13 for the interpolation, with our own scripts for the force constants and sums", "known_error": "In our tests of r²SCAN, 11 of 136 crystals with a measured structure had an imaginary mode, and in 7 crystals whose lowest mode was at 20i to 73i cm⁻¹, VASP's lay within 9 cm⁻¹ of it."}, "notes": ["Wavevectors q are in the reciprocal axes of the conventional cell.", "The remaining notes are on the crystal's structure and ground state.", "r²SCAN puts Cu's and Ag's filled d levels too high, so such a compound's gap is typically 0.8 to 1.5 eV too narrow, and can close."], "caution": "Some of these results are doubtful; see the notes after them.", "values": {"conductivity_W_per_m_K": null}, "structure": {"cell": {"a": 9.43, "b": 5.965, "c": 6.411, "beta": 120.91}, "sites": [["Ag", "8f", 0.1484, 0.0533, 0.237], ["C", "4e", 0, 0.5338, 0.25], ["O", "4e", 0, 0.7482, 0.25], ["O", "8f", 0.1321, 0.4251, 0.3003]], "relaxed_in": "r²SCAN", "starting_structure": "a calculated one from the Open Quantum Materials Database"}, "ground_state": {"method": "r²SCAN", "program": "our DFT code", "energy_above_hull_meV_per_atom": 51, "magnetic_order": "none"}, "notes_on_the_results": {"notes": ["No conductivity was calculated, since the Boltzmann equation needs every phonon to be real.", "There are imaginary modes at 3 of the 6 wavevectors that were calculated. The lowest calculated mode is 27i cm⁻¹ at the zone-boundary point q = (1, 0, 0). It has 73% of its kinetic energy on Ag and 27% on O. O moves furthest. So the crystal would distort at 0 K, unless zero-point motion prevents it. Heat can make such a structure stable, which harmonic phonons can't show.", "The remaining notes are on the crystal's structure and ground state.", "The crystal lies 51 meV per atom above another structure of this formula, a measured one (COD 1007035) in space group P2_1/m."]}, "run_times": {"this_property": ["Our DFT code, r²SCAN single point, 85 runs: from 15 s (12 atoms, 384 k-points) to 1.7 min (24 atoms, 192 k-points) on 16 vCPUs, summing to 63 min.", "Our DFT code, r²SCAN DFPT permittivity and Born charges with their ground state (12 atoms, 144 k-points, further k-points of its own for the field's response): 90 s on 16 vCPUs (Intel Xeon).", "phonopy, phonon spectrum and thermal properties from given force constants (12 atoms): 4 s on 4 vCPUs (AMD EPYC).", "phonopy, phonon density of states from given force constants (12 atoms): 2 s on 4 vCPUs (AMD EPYC).", "Together these used 17 vCPU-hours."]}}